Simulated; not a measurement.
{"formula": "MgCdO2", "space_group": "R3m", "property": "point defect", "of": {"defect": "Ni on Mg's site"}, "method": {"name": "HSE06 supercell at one k-point, with the atoms held where r²SCAN left them after a search in PBEsol, and corrected for its size", "program": "VASP 6.6.1, with our DFT code for the band gap and the permittivities, and pydefect 0.10.1 for the correction", "known_error": "Twelve levels of V to Ni in five semiconductors, none an oxide or halide, lay 0.2 eV too near the valence band on average and up to 0.75."}, "notes": ["Charges from +4 to −2 were calculated, in a supercell of 64 atoms whose images lie 9.6 Å apart. There, at one mean-value k-point, away from Γ, VASP relaxed 36 defect structures with PBEsol, and then, with r²SCAN, the best at each charge that the defect held. A relaxation stops, often at its first step in the second functional, once it is predicted to gain under 4 meV more in the first or 8 meV in the second, and that gain is counted. One that runs out of steps may have up to 50 meV left. The size correction (after Kumagai and Oba) uses a static permittivity of 7.1 to 8.0 by axis.", "VASP then ran HSE06 on five of the defect's structures and on the perfect cell, with the atoms held. Those are the states that were stable in r²SCAN or might become so, with any other spin that lay lowest in PBEsol but that neither of the two could hold, and the hybrid hasn't tested any other charge. The valence-band top is the perfect cell's highest level, moved by r²SCAN's step from its k-point to the true top, and the gap of 2.2 eV is HSE06's by our DFT code.", "An electron that might trap itself beside it wasn't sought. Only the nearest neighbours are listed, so longer bonds may be left out.", "The remaining notes are on the crystal's structure and ground state.", "The gap of an oxide of Zn, Cd, In or tetravalent Sn in r²SCAN is often half the real one."], "caution": "Some of these results are doubtful; see the notes after them.", "values": {"host_band_gap_eV": 2.17, "stable_charges": [1, 0], "further_charges_may_be_stable": true, "transition_levels": [{"charges": "+1/0", "above_valence_band_eV": 0.86, "below_conduction_band_eV": 1.31}]}, "structure": {"cell": {"a": 3.37, "c": 17.02}, "sites": [["Mg", "3a", 0, 0, 0], ["Cd", "3a", 0, 0, 0.4965], ["O", "3a", 0, 0, 0.3676], ["O", "3a", 0, 0, 0.8858]], "relaxed_in": "r²SCAN", "starting_structure": "a calculated one from the Alexandria database"}, "ground_state": {"method": "r²SCAN", "program": "our DFT code", "energy_above_hull_meV_per_atom": 153, "magnetic_order": "none"}, "notes_on_the_results": {"notes": ["As the Fermi level rises through the gap, the defect's charge goes from +1 to 0. (+1/0) lies 0.86 eV above the valence-band top and 1.31 eV below the conduction-band bottom. No negative state was found to be stable in the gap.", "Counting from the valence-band top, the study from r²SCAN's energies, in the same gap, has (+1/0) at 1.29 eV.", "At a charge of 0, with two unpaired electrons and 90% of the atoms' spin on one Ni, it has 4 O at 1.93 to 2.05 Å, where Mg had 4 O at 1.94 to 2.03 Å. At a charge of +1, with three unpaired electrons and 71% of the atoms' spin on one Ni, it has 4 O at 1.82 to 1.92 Å, where Mg had 4 O at 1.94 to 2.03 Å.", "In HSE06 some of the charge is in a band at a charge of −2, so that state is left out.", "At a charge of +2 and +4 the run of a structure that isn't among the stable ones in r²SCAN didn't finish soundly, and is left out.", "Where Ni has a partly filled d or f shell, its levels are less sure, since its structures and spins come from semilocal functionals, and a hybrid too can misplace such a shell. At a charge of +2 a state with two unpaired electrons lay lowest in PBEsol, but had some of its charge in a band. So the one that was kept, with no unpaired electrons, may be an excited state, and that charge more stable than it seems.", "The remaining notes are on the crystal's structure and ground state.", "Another structure of this formula, one from OQMD in space group R-3m, lies 95 meV per atom below the crystal."]}, "run_times": {"this_property": ["Our DFT code, r²SCAN single point (4 atoms, 196 k-points): 5 s on 4 vCPUs (Intel Xeon).", "Our DFT code, HSE06 single point (4 atoms, 256 k-points): 11 s on 16 vCPUs (Intel Xeon).", "Our DFT code, r²SCAN single point with band energies (4 atoms, 432 k-points, bands at 4 k-points): 5 s on 4 vCPUs (Intel Xeon).", "Our DFT code, r²SCAN DFPT Γ-point phonons, permittivity and Born charges with their ground state (4 atoms, 500 k-points, further k-points of its own for the field's response): 18 s on 16 vCPUs (Intel Xeon).", "pydefect, finite-size charge corrections, 40 runs: 2 to 5 s each on 4 vCPUs, summing to 1.9 min.", "Its runs, timed or not, include those on the perfect crystal, and the semilocal search for the defect's structures."]}}